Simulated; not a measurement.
{"formula": "Ba2AuIn3", "space_group": "Cm", "property": "plasma frequency and Fermi velocity", "method": {"name": "r²SCAN", "program": "The DFT code and BoltzTraP2 26.3.1", "known_error": "In our tests on 28 metals, its plasma frequencies missed the measured ones by 13% in the median and were mostly too high, most of all in the magnets Fe and FeSn, at 1.7 and 2.6 times the measured."}, "notes": ["BoltzTraP2 interpolated the bands from 814 irreducible k-points. The sums over the Fermi surface are at 300 K, without spin–orbit coupling. The plasma frequency is Drude's, unscreened. All electrons are taken to have one mean free path λ, which isn't calculated. Correlations that make electrons heavier are left out.", "These are the figures of the magnetic order that is given, and can change much with that order."], "caution": "The crystal's structure or ground state is in some doubt; see the notes after the results.", "structure": {"cell": {"a": 11.936, "b": 5.065, "c": 8.398, "beta": 132.63}, "sites": [["Ba", "2a", 0, 0, 0], ["Ba", "2a", 0.0992, 0, 0.6064], ["Au", "2a", 0.3846, 0, 0.5894], ["In", "2a", 0.388, 0, 0.2086], ["In", "2a", 0.7057, 0, 0.0204], ["In", "2a", 0.7246, 0, 0.4076]], "relaxed_in": "r²SCAN", "starting_structure": "a calculated one from the Materials Project"}, "values": {"plasma_frequency_eV": 2.8, "rms_fermi_velocity_1e5_m_per_s": 3.77, "resistivity_times_mean_free_path_1e-16_ohm_m2": 28.2, "lowest_plasma_frequency_eV": 2.25, "highest_plasma_frequency_eV": 3.38, "resistivity_times_mean_free_path_along_best_axis_1e-16_ohm_m2": 20.3, "resistivity_times_mean_free_path_along_worst_axis_1e-16_ohm_m2": 38.8, "spin_polarisation_of_current_percent": 8}, "ground_state": {"method": "r²SCAN", "program": "dft", "energy_above_hull_meV_per_atom": 40, "magnetic_order": "ferromagnetic", "kind_of_order_is_decided_in_this_method": false}, "notes_on_the_results": {"notes": ["The plasma frequency is 3.38 eV along b, 2.65 at 10° from the normal to the bc plane and 2.25 at 10° from c, with a root mean square of 2.80.", "The resistivity times λ is 20.3 × 10⁻¹⁶ Ω m² along b, 31.9 at 7° from a and 38.8 at 7° from the normal to the ab plane, with a harmonic mean of 28.2.", "The mean plasma frequency is 2.05 eV for the majority spin and 1.90 eV for the minority spin, which add in squares. In these sums the two spins have 0.39 and 0.26 states per eV and atom, with root-mean-square velocities of 3.59 and 4.03 × 10⁵ m/s. With one relaxation time, the current's spin polarisation is 8%, in favour of the majority spin.", "The remaining notes are on the crystal's structure and ground state.", "The magnetic order is undecided, since no order with opposed spins was tried. DFT often gives a metal weak moments that the real one lacks, so this one's may not be real."]}, "run_times": {"this_property": ["r²SCAN single point with band energies, 5 runs (6 atoms, 500 k-points, spin-polarised): from 28 s (bands at 112 k-points) to 65 s (bands at 814 k-points) on 16 vCPUs (AMD EPYC), summing to 3.7 min.", "BoltzTraP2, band interpolation and Boltzmann transport, 3 runs (6 atoms, 8 bands): from 7 s (112 irreducible k-points) to 12 s (814 irreducible k-points) on 4 vCPUs (AMD EPYC), summing to 31 s.", "Together these used 62 vCPU-minutes."]}}